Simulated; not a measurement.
{"formula": "Ba8AgAu4", "space_group": "C2/m", "property": "orbital make-up of the electronic states", "method": {"name": "r²SCAN, with Löwdin's projections of the states", "program": "our DFT code", "known_error": "In our tests on 61 crystals, our DFT code and VASP agreed within 0.05 eV on a centre and 1 point on a share nine times in ten, but another choice of orbitals often changes a share by 10 to 60% of itself, and typically moves a centre by 0.1 eV, or by 0.3 for an early metal's d and 0.7 for a metal's p."}, "notes": ["Our DFT code projects the states on free atoms' orbitals, made orthogonal by Löwdin's method, and our own script averages over energy, so counts and shares are approximate.", "A shell's centre is the mean energy of the middle 80% of its filled states, over all its element's atoms, and its marks are the means around their 10% and 90% points. Its count includes its share of the bonds, so a formally empty shell has one too.", "Energies are from the Fermi level, and states are counted down to −12 eV, or −17 for Ba 5p. A shell may have gaps between its marks, so its centre is a mean and needn't be a level. Weight in a distant band can pull a mark far out, and the centre too.", "Densities of states are of both spins, and are converged to about 5%, except beside narrow peaks and in dips. Those at the Fermi level are averaged over about 0.1 eV, so beside a steep edge they take in its tail.", "The rest of the states lies in shells that aren't named, such as most elements' outer s, or in no orbital, as between the atoms. Most metals' empty p shells aren't projected on, so their neighbours' counts and shares take in part of that weight.", "The empty d shell of Ba is projected on for the shares, and not for the counts.", "The d shell of Ba is wide enough to take in part of the neighbours' states, so its weight at the Fermi level can be too high.", "These states are calculated without spin–orbit coupling, which would split Au 5d and Ba 5p."], "values": {"filled_shells": {"Ba 5p": {"electrons_per_atom": 6.0, "centre_eV": -14.55, "lower_mark_eV": -14.8, "upper_mark_eV": -14.4}, "Ag 4d": {"electrons_per_atom": 9.9, "centre_eV": -4.5, "lower_mark_eV": -4.6, "upper_mark_eV": -4.4}, "Au 5d": {"electrons_per_atom": 9.8, "centre_eV": -4.8, "lower_mark_eV": -5.1, "upper_mark_eV": -4.2}}, "states_at_the_fermi_level_per_eV_per_atom": 0.9, "mean_states_per_eV_per_atom_in_ranges_from_the_fermi_level": {"−1.5 to 0 eV": 0.56, "−0.3 to 0 eV": 0.79, "0 to 0.3 eV": 0.96, "0 to 1.5 eV": 1.36}, "shares_at_the_fermi_level_percent": {"Ba 5d": 72, "Au 5d": 1, "the rest": 26}, "states_at_the_fermi_level_per_eV_per_atom_of_its_element": {"Ba 5d": 1.06, "Ag 4d": 0.021, "Au 5d": 0.041}}, "structure": {"cell": {"a": 20.667, "b": 4.724, "c": 15.022, "beta": 131.27}, "sites": [["Ba", "4i", 0.0387, 0, 0.6898], ["Ba", "4i", 0.3253, 0, 0.4017], ["Ba", "4i", 0.326, 0, 0.9618], ["Ba", "4i", 0.3997, 0, 0.7579], ["Ag", "2a", 0, 0, 0], ["Au", "4i", 0.1863, 0, 0.4534], ["Au", "4i", 0.3208, 0, 0.1764]], "relaxed_in": "r²SCAN", "starting_structure": "a calculated one from the Alexandria database"}, "ground_state": {"method": "r²SCAN", "program": "our DFT code", "energy_above_hull_meV_per_atom": 58, "magnetic_order": "none"}, "notes_on_the_results": {"notes": ["Within 1.5 eV of the Fermi level the density of states, per eV and atom and averaged over about 0.1 eV, is highest (1.77) at +0.90 eV. Within 1.5 eV of the Fermi level it is lowest (0.075) at the lower end of that range."]}, "run_times": {"this_property": ["Our DFT code, r²SCAN single point with density of states, 2 runs (13 atoms, 8×8×8 k-mesh, 15×15×15 k-mesh for the density of states): 5.8 to 6.7 min each on 16 vCPUs (AMD EPYC).", "Of these, the runs added for the analysis of the shells (methods run: r²SCAN) used 1.8 vCPU-hours.", "Of these, the runs added for the analysis of the Fermi level (methods run: r²SCAN) used 92 vCPU-minutes.", "A calculation may also rest on runs that weren't added for it."]}}